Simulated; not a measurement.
{"material": "amorphous In₃₈Zn₃₅Ga₂₇ oxide", "family": "amorphous oxide semiconductors", "design": {"base": "Zn", "second": "In", "second_percent": 38, "third": "Ga", "third_percent": 27, "fourth": null, "fourth_percent": 0}, "nominal_atomic_percent": {"Ga": 11.61, "In": 16.34, "O": 56.99, "Zn": 15.05}, "method": "One cell of this glass, which learned potentials quenched from the melt and DFT then relaxed. One cell's values scatter about the glass's. Springs kept the hot anions from pairing. So fast a quench leaves more disorder than a real glass has, and the composition may really crystallise or unmix. VASP then calculated the cells in r²SCAN+rVV10 at one k-point, without spin. A cell counts as relaxed if no force is over 0.15 eV/Å. A learned potential proposes how the ions follow a strain or a field, and directions in which it slides are pinned. That can leave one cell's modulus a fifth too high. The moduli are Voigt's averages, an upper bound. Neighbours are counted within 1.32 times the cation's usual distance to its three nearest anions, and their means are over the cations. The mean bond length averages each kind of bond's median. The formation energy is from the elements' crystals and molecules, whose runs had their own cutoff and k-meshes, with no correction. The electrons' responses are plain r²SCAN's. The spectrum is of independent electrons on a finer mesh, with the empty bands raised by HSE06's shift. Tauc's line is fitted where α is 30,000 to 200,000 per cm, and no gap is given where it ends well below the cells' lowest transitions. The index is at 633 nm, from ε∞ in a finite field, with that spectrum's dispersion.", "check_against_measurements": {"summary": "Against measurements on dense films and bulk glasses of oxides and oxynitrides, this method's mean error, and its root-mean-square error in a change, were: density 1% low and 5% (45 cases); Young's modulus 18% low and 21% (29 cases); index 1% high and 3% (34 cases); dielectric constant κ 3% low and 37% (76 cases); Tauc gap 13% low and 23% (31 cases, and 1 with no value). Over amorphous materials of all sorts, they were 1% high and 2% for 50 bond lengths, and 1% high and 13% for 53 coordination numbers. No formation energy or thermal conductivity was compared.", "properties": {"density": {"bar": "met", "least_change_taken_as_resolved": "12%"}, "Young's modulus": {"bar": "missed, with an error in a change of 21% (23% among films), against a bar of 11% and 64% for predicting no change", "least_change_taken_as_resolved": "26%"}, "refractive index": {"bar": "missed, with an error in a change of 4.1% among films, against a bar of 3.5% and 19% for predicting no change", "least_change_taken_as_resolved": "7%"}, "dielectric constant κ": {"bar": "missed, with an error in a change of 37% (45% among films), against a bar of 15% and 90% for predicting no change", "least_change_taken_as_resolved": "57%"}, "mean bond length": {"bar": "missed, with an error in a change of 2.7% among films, against a bar of 2% and 22% for predicting no change", "least_change_taken_as_resolved": "4%"}, "mean coordination number": {"bar": "missed, with an error in a change of 13% (15% among films), against a bar of 10% and 69% for predicting no change", "least_change_taken_as_resolved": "17%"}}}, "atoms_in_the_cell": {"Ga": 12, "In": 16, "O": 57, "Zn": 15}, "density_g_per_cm3": 5.913, "youngs_modulus_gpa": 96.22, "mean_coordination": 4.698, "mean_bond_length_angstrom": 2.029, "formation_energy_ev_per_atom": -1.751, "bulk_modulus_gpa": 89.833, "shear_modulus_gpa": 36.406, "failures": [], "structure_from_the_learned_potential": {"cubic_cell_side_angstrom": 10.894, "positions_angstrom": {"Ga": [[8.169, 3.546, 2.648], [5.178, 4.13, 2.476], [3.146, 9.408, 10.043], [7.112, 8.148, 8.047], [9.507, 7.787, 9.953], [3.631, 6.63, 1.059], [3.111, 1.627, 6.775], [6.673, 8.775, 3.903], [3.517, 1.531, 9.934], [2.187, 3.906, 0.701], [1.455, 7.515, 7.757], [6.209, 5.269, 7.418]], "In": [[4.428, 7.718, 7.046], [6.07, 2.585, 5.371], [9.989, 8.665, 6.493], [2.776, 4.574, 6.511], [4.744, 4.8, 9.907], [0.953, 10.735, 1.515], [6.663, 1.994, 0.041], [1.114, 10.326, 5.013], [0.315, 3.285, 3.396], [7.958, 2.905, 8.208], [10.566, 1.782, 6.587], [8.992, 0.733, 3.538], [10.223, 5.937, 1.503], [1.609, 6.655, 4.354], [7.034, 6.775, 1.793], [3.369, 1.727, 3.1]], "O": [[3.205, 6.953, 2.867], [8.606, 1.252, 6.982], [3.437, 6.453, 5.626], [2.05, 2.645, 10.236], [9.871, 10.381, 2.042], [0.351, 10.68, 7.044], [4.344, 10.772, 2.888], [1.242, 8.171, 5.921], [1.503, 10.167, 10.494], [4.223, 3.082, 6.634], [2.917, 8.364, 8.478], [9.97, 9.737, 4.691], [9.461, 4.534, 3.619], [7.844, 7.221, 9.388], [8.182, 9.436, 7.265], [8.4, 3.074, 10.279], [9.538, 6.619, 6.298], [4.689, 3.029, 3.954], [10.81, 1.518, 4.552], [4.865, 2.748, 10.136], [1.477, 4.568, 4.734], [2.904, 0.631, 5.202], [10.813, 8.224, 8.479], [10.017, 3.553, 7.826], [8.898, 7.896, 1.076], [10.118, 6.039, 10.291], [5.908, 8.523, 2.207], [7.311, 10.442, 4.174], [4.2, 10.855, 10.699], [5.974, 5.547, 3.373], [5.304, 5.832, 0.795], [7.767, 2.354, 4.128], [3.514, 8.389, 0.627], [0.71, 4.379, 1.622], [8.264, 5.146, 1.366], [6.758, 4.676, 9.094], [2.839, 5.451, 10.764], [7.11, 0.219, 1.0], [5.67, 0.636, 6.184], [1.572, 2.624, 7.149], [10.407, 1.265, 9.502], [9.513, 2.314, 2.04], [3.513, 0.665, 8.283], [1.385, 5.699, 7.637], [7.09, 3.932, 6.554], [5.523, 9.088, 8.241], [3.614, 3.454, 1.739], [9.337, 9.696, 9.939], [8.026, 7.541, 3.715], [5.089, 8.596, 4.946], [1.515, 1.713, 2.237], [6.896, 1.089, 8.988], [4.42, 5.586, 7.972], [6.456, 6.948, 6.763], [1.681, 9.612, 3.116], [10.826, 7.004, 3.188], [6.555, 3.161, 1.759]], "Zn": [[5.441, 10.264, 1.305], [4.714, 6.668, 4.191], [7.52, 10.824, 6.041], [0.253, 10.325, 9.026], [8.458, 9.824, 0.762], [8.303, 5.137, 10.243], [9.018, 6.089, 4.57], [10.42, 5.3, 7.27], [3.42, 8.981, 2.569], [4.671, 10.533, 4.837], [9.738, 8.605, 3.065], [9.792, 2.012, 0.221], [8.557, 0.068, 8.712], [5.43, 0.128, 8.15], [0.644, 2.802, 8.944]]}}, "structure_relaxed_by_dft": {"cubic_cell_side_angstrom": 10.864, "positions_angstrom": {"Ga": [[8.137, 3.534, 2.647], [5.154, 4.132, 2.454], [3.19, 9.401, 9.988], [7.095, 8.137, 8.052], [9.502, 7.754, 9.922], [3.604, 6.609, 1.037], [3.103, 1.6, 6.774], [6.638, 8.73, 3.923], [3.49, 1.52, 9.93], [2.165, 3.898, 0.687], [1.462, 7.49, 7.715], [6.211, 5.273, 7.375]], "In": [[4.417, 7.709, 7.016], [6.047, 2.579, 5.364], [9.957, 8.659, 6.479], [2.764, 4.543, 6.486], [4.73, 4.791, 9.857], [0.978, 10.695, 1.501], [6.637, 1.991, 0.035], [1.098, 10.307, 4.972], [0.312, 3.258, 3.387], [7.933, 2.906, 8.177], [10.532, 1.784, 6.56], [8.947, 0.713, 3.509], [10.195, 5.918, 1.502], [1.604, 6.629, 4.335], [7.008, 6.759, 1.777], [3.354, 1.736, 3.109]], "O": [[3.191, 6.907, 2.848], [8.574, 1.265, 6.948], [3.414, 6.425, 5.608], [2.009, 2.622, 10.211], [9.871, 10.342, 2.028], [0.341, 10.648, 7.013], [4.334, 10.761, 2.877], [1.231, 8.151, 5.886], [1.545, 10.181, 10.447], [4.223, 3.062, 6.648], [2.915, 8.369, 8.422], [9.917, 9.716, 4.669], [9.438, 4.505, 3.635], [7.82, 7.179, 9.388], [8.159, 9.429, 7.266], [8.381, 3.058, 10.254], [9.472, 6.622, 6.311], [4.659, 3.057, 3.961], [10.777, 1.492, 4.533], [4.843, 2.744, 10.083], [1.497, 4.53, 4.698], [2.888, 0.633, 5.18], [10.79, 8.186, 8.459], [9.977, 3.557, 7.802], [8.874, 7.865, 1.071], [10.119, 6.0, 10.255], [5.861, 8.497, 2.216], [7.256, 10.415, 4.165], [4.245, 10.839, 10.69], [5.98, 5.535, 3.361], [5.29, 5.81, 0.784], [7.725, 2.326, 4.113], [3.498, 8.371, 0.613], [0.697, 4.368, 1.625], [8.242, 5.126, 1.368], [6.746, 4.651, 9.053], [2.817, 5.436, 10.698], [7.14, 0.252, 1.054], [5.64, 0.638, 6.193], [1.566, 2.615, 7.13], [10.355, 1.253, 9.452], [9.49, 2.299, 2.042], [3.48, 0.622, 8.288], [1.384, 5.669, 7.612], [7.094, 3.941, 6.502], [5.496, 9.056, 8.281], [3.599, 3.434, 1.716], [9.33, 9.66, 9.91], [8.0, 7.511, 3.698], [5.033, 8.574, 4.95], [1.51, 1.705, 2.23], [6.887, 1.083, 8.977], [4.417, 5.591, 7.934], [6.448, 6.965, 6.73], [1.693, 9.563, 3.1], [10.791, 6.983, 3.183], [6.524, 3.145, 1.745]], "Zn": [[5.466, 10.259, 1.33], [4.694, 6.62, 4.183], [7.492, 10.799, 6.029], [0.284, 10.296, 8.99], [8.454, 9.808, 0.75], [8.286, 5.111, 10.209], [8.992, 6.065, 4.577], [10.367, 5.325, 7.312], [3.449, 8.946, 2.568], [4.667, 10.524, 4.82], [9.698, 8.578, 3.048], [9.771, 1.997, 0.22], [8.567, 0.091, 8.689], [5.417, 0.127, 8.154], [0.621, 2.815, 8.911]]}}, "run_times": ["melt and quench on the learned potential PET-MAD-S 1.6 (with VASP's single points, to correct its pressure), 6 runs (100 atoms): 1,765 to 3,458 s each on 16 vCPUs (AMD EPYC, Intel Xeon).", "r²SCAN+rVV10 relaxation in VASP, 6 runs (100 atoms): 683 to 7,966 s each on 16 vCPUs (AMD EPYC, Intel Xeon).", "r²SCAN response to a field in VASP, 4 runs (100 atoms): 2,032 to 4,636 s each on 16 vCPUs (AMD EPYC, Intel Xeon).", "r²SCAN+rVV10 force constants in VASP, 4 runs (100 atoms): 1,618 to 1,963 s each on 16 vCPUs (AMD EPYC, Intel Xeon).", "r²SCAN+rVV10 elastic constants in VASP, with no result: 2,984 s on 16 vCPUs (Intel Xeon).", "HSE06 levels in VASP, 4 runs (100 atoms): 414 to 611 s each on 16 vCPUs (AMD EPYC).", "r²SCAN optical spectrum in VASP, 4 runs (100 atoms): 1,580 to 3,393 s each on 16 vCPUs (AMD EPYC, Intel Xeon).", "r²SCAN+rVV10 elastic constants in VASP, 5 runs (100 atoms): 2,045 to 3,756 s each on 16 vCPUs (AMD EPYC)."]}